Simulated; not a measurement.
{"material": "amorphous SiO₂/largely crystalline HfO₂ with an oxide layer of 75% Sm and 25% Al", "family": "dipole layers between amorphous silica and largely crystalline hafnia", "design": {"dopant": "Sm", "codopant": "Al", "share": 25}, "added_cations_1e14_per_cm2": {"Al": 1.81, "Sm": 5.44}, "method": "Learned potentials made this structure. NEP89 quenched the two films, and PET-MAD relaxed them, and then, with every mass set to 25 u, melted the middle of the stack at 5000 K, held it at 3200 K for 4.5 ps, cooled it to 1400 K in 9 ps and then to 100 K, and relaxed it. r²SCAN in our DFT code at 500 eV (PAW, Γ point, dipole correction) then relaxed it for up to 12 steps, towards 0.12 eV/Å. Atoms tagged 0 stayed where the potentials put them, and those tagged 2 moved as one body. The undoped stacks' and crystalline oxides' values were calculated beforehand in our DFT code, with the same PAW files. A threshold shift is the vacuum step of a blank, which is the same stack with a layer of HfO₂, less this stack's. The learned potential is poor for open 4f shells, so it melted Y in place of Sm, and only the DFT relaxation tells the two apart. There Sm is trivalent, with its 4f electrons held in the core, so their levels are left out of the gap.", "check_against_measurements": "This method missed its check: for six elements, differences between mean shifts were 0.32 V off, where 0.25 was allowed and predicting no change gives 0.44. That supports a large change's direction, and not its size. The other quantities are unchecked. Measured with Al alone, in other stacks: +40 mV for each 10¹⁴/cm² (Suarez-Segovia et al., IEEE Electron Device Letters), and +0.12 V for 0.56 nm of its oxide (Zheng et al., IEEE Transactions on Electron Devices, 2022). No measured shift was compared for Sm.", "limits": "There is no silicon channel, gate metal or fixed charge, and the layer was put at the interface by hand. The potentials have no explicit long-range electrostatics. PET-MAD's energies favour large dipoles more than r²SCAN's do, so it probably exaggerates differences between layers. The slab's free faces can set its gap. The melt's height is fixed by an assumed volume for each oxide, which the added thickness mostly repeats.", "note": "This is one small glass. Its step scatters from glass to glass by 0.6 to 1.2 V, depending on the layer, so only the mean of many is a prediction. A state's shares are as our DFT code divides it among the atoms, and another division would give other shares.", "caution": "Some of these results are doubtful; see the notes after them.", "zero_of_the_shifts": "The blank only adds HfO₂ to HfO₂, which should shift nothing, yet its vacuum step lies 0.26 ± 0.05 V from that of the stack with no layer, for an unknown cause. So the zero of these shifts is unsure by about that much, and those from the blank were mostly more negative than the measured ones.", "threshold_shift_of_all_cells_V": {"mean": -0.41, "standard_error": 0.08, "cells": 128, "mean_from_the_stack_with_no_layer": -0.145}, "r2SCAN": {"vacuum_step_hafnia_less_silica_eV": -0.576, "slab_gap_eV": 4.318, "highest_filled_state_shares": {"O": 0.95, "Si": 0.0, "Hf": 0.04, "Sm": 0.0, "Al": 0.0}, "lowest_empty_state_shares": {"O": 0.48, "Si": 0.05, "Hf": 0.12, "Sm": 0.35, "Al": 0.0}, "threshold_shift_V": -1.069, "largest_force_left_eV_per_angstrom": 0.704, "dopants": {"Al": {"effective_coordination_number": 4.47, "oxygen_bond_angstrom": 1.801, "share_of_its_oxygens_on_Si": 0.22, "share_of_its_oxygens_on_Hf": 0.67}, "Sm": {"effective_coordination_number": 5.5, "oxygen_bond_angstrom": 2.332, "share_of_its_oxygens_on_Si": 0.22, "share_of_its_oxygens_on_Hf": 0.74}}, "Si_O_Si_bridges": 45, "oxygens_on_one_Si": 6, "O_O_bonds": 0}, "structure_from_the_learned_potentials": {"cell_angstrom": [10.5, 10.5, 29.0], "elements": "O O O O O O Si Si Si O O O Si O Si Si Si Si O O O O O Si O O O Si O O Si O O O Si O O O Si O O Si O O O O O Si Si O Si O O O O O Si O O Si O Si O Si Si Si O O Si O O O O Hf Hf O Hf Hf O O Hf O O O Hf O O O O O O O Hf O Hf O O O O O Hf Hf O O O Hf Hf Hf O Hf O Hf O O O Hf O Hf O O O O O Hf O O O O O Hf O O Hf O Hf O O O Hf O O Hf Hf O O O O Sm Sm O O O O O O Sm Al O Sm O O Sm Al Sm", "tags": "11001100000011010001100001110101101101101100000100001011100001010101011112222112122221212122212121222122211211112112121221211112221211111111221211111111111111111111", "positions_angstrom": [[6.759, 2.553, 15.32], [2.813, 3.155, 15.773], [2.245, 6.961, 5.938], [9.739, 0.756, 5.152], [1.612, 8.985, 12.052], [7.48, 10.132, 9.878], [4.377, 3.445, 6.72], [8.325, 4.834, 6.5], [2.793, 5.748, 6.867], [3.972, 4.904, 6.088], [1.731, 2.239, 8.79], [9.006, 8.667, 5.48], [5.269, 10.378, 12.191], [3.256, 5.121, 10.51], [6.05, 4.673, 8.728], [8.054, 9.629, 11.33], [5.438, 9.182, 6.556], [8.047, 7.608, 6.277], [8.058, 1.578, 6.923], [3.375, 2.559, 10.821], [3.46, 7.652, 10.54], [2.16, 9.079, 7.689], [0.265, 2.458, 6.728], [9.608, 6.411, 8.511], [4.755, 3.789, 8.28], [6.957, 3.936, 9.859], [2.879, 3.998, 12.918], [0.593, 9.959, 11.244], [3.973, 8.956, 5.881], [0.451, 4.399, 13.961], [6.451, 1.424, 6.8], [6.899, 10.062, 12.46], [1.419, 0.815, 11.03], [10.213, 9.863, 7.359], [8.745, 6.572, 11.5], [0.923, 3.253, 11.39], [1.187, 9.284, 5.281], [5.491, 6.041, 9.438], [1.337, 3.438, 12.976], [9.506, 5.06, 7.613], [9.364, 6.085, 10.07], [3.748, 3.973, 11.543], [5.422, 9.258, 8.199], [1.712, 4.614, 7.338], [3.032, 2.526, 6.606], [6.487, 8.022, 6.15], [5.645, 2.652, 6.088], [3.895, 6.354, 9.678], [9.346, 2.083, 6.062], [3.34, 6.514, 8.179], [2.411, 8.58, 6.153], [6.914, 4.845, 7.347], [8.099, 8.032, 11.276], [8.411, 7.38, 7.886], [0.37, 9.354, 9.792], [9.549, 10.158, 11.788], [1.828, 2.243, 10.424], [0.404, 7.352, 8.282], [8.251, 6.157, 5.563], [1.647, 2.975, 7.361], [6.047, 0.08, 5.997], [3.053, 8.178, 12.029], [5.942, 1.275, 8.333], [6.889, 4.116, 11.477], [10.173, 9.781, 5.738], [5.983, 10.426, 9.249], [8.738, 3.546, 5.578], [5.098, 0.196, 10.597], [0.667, 8.96, 8.303], [7.496, 5.597, 11.932], [4.294, 9.122, 12.458], [4.91, 0.842, 13.44], [5.299, 4.145, 11.896], [2.059, 4.43, 22.316], [9.056, 4.424, 22.322], [0.307, 0.289, 22.024], [0.312, 7.014, 23.417], [5.338, 0.494, 18.468], [5.418, 9.487, 20.203], [7.31, 5.539, 22.037], [0.793, 2.947, 15.838], [7.31, 0.29, 22.031], [5.561, 5.87, 23.848], [0.291, 3.011, 21.833], [3.808, 1.761, 23.417], [9.232, 3.368, 15.965], [2.057, 0.621, 23.834], [5.613, 1.769, 20.043], [5.556, 3.058, 23.802], [2.246, 6.894, 19.404], [2.067, 8.314, 23.78], [3.826, 8.263, 21.829], [0.303, 1.762, 23.416], [10.116, 6.54, 18.67], [3.817, 7.016, 23.416], [0.744, 4.125, 17.682], [9.063, 8.311, 23.794], [3.427, 6.543, 16.704], [2.063, 5.874, 23.84], [2.051, 3.06, 23.783], [5.562, 9.676, 22.312], [1.965, 0.202, 18.257], [9.059, 0.616, 23.842], [3.812, 0.29, 22.022], [5.567, 8.312, 23.792], [7.232, 3.209, 19.576], [8.912, 5.712, 17.285], [5.562, 4.425, 22.325], [2.963, 7.095, 13.212], [2.345, 5.403, 18.084], [2.05, 4.064, 20.035], [5.662, 6.902, 16.718], [5.554, 0.616, 23.84], [8.893, 2.205, 18.51], [7.584, 7.17, 17.487], [7.306, 1.762, 23.424], [1.137, 1.183, 16.645], [9.058, 9.675, 22.315], [8.908, 5.89, 15.256], [9.065, 5.868, 23.846], [3.816, 3.011, 21.836], [0.652, 1.238, 19.378], [3.814, 5.538, 22.032], [4.028, 3.112, 19.806], [0.52, 9.239, 18.023], [5.635, 4.335, 20.23], [9.155, 9.166, 20.025], [9.05, 3.059, 23.8], [7.304, 3.009, 21.839], [2.06, 9.68, 22.309], [7.034, 9.946, 18.235], [0.308, 5.536, 22.031], [3.81, 8.273, 19.683], [2.041, 9.432, 20.167], [0.173, 3.121, 19.563], [9.05, 4.094, 20.251], [6.414, 2.274, 17.835], [5.927, 5.23, 15.636], [0.397, 8.089, 19.65], [5.22, 7.189, 18.762], [0.306, 8.261, 21.831], [7.314, 7.016, 23.424], [2.677, 7.604, 15.118], [7.316, 8.26, 21.834], [7.639, 3.138, 12.465], [1.26, 2.074, 13.887], [2.485, 9.488, 15.271], [7.657, 4.231, 14.375], [6.448, 0.088, 15.168], [3.725, 9.58, 18.171], [3.974, 4.346, 18.17], [4.78, 0.891, 16.33], [0.926, 6.834, 15.341], [8.305, 0.647, 16.235], [3.419, 1.616, 18.649], [4.936, 3.326, 16.368], [7.953, 2.342, 16.735], [5.599, 8.468, 15.609], [7.142, 8.181, 19.508], [9.841, 6.598, 12.658], [7.597, 4.496, 18.014], [3.061, 0.935, 14.819], [10.332, 6.078, 14.234], [9.204, 0.06, 18.122]]}, "structure_after_r2SCAN": {"cell_angstrom": [10.5, 10.5, 29.0], "elements": "O O O O O O Si Si Si O O O Si O Si Si Si Si O O O O O Si O O O Si O O Si O O O Si O O O Si O O Si O O O O O Si Si O Si O O O O O Si O O Si O Si O Si Si Si O O Si O O O O Hf Hf O Hf Hf O O Hf O O O Hf O O O O O O O Hf O Hf O O O O O Hf Hf O O O Hf Hf Hf O Hf O Hf O O O Hf O Hf O O O O O Hf O O O O O Hf O O Hf O Hf O O O Hf O O Hf Hf O O O O Sm Sm O O O O O O Sm Al O Sm O O Sm Al Sm", "tags": "11001100000011010001100001110101101101101100000100001011100001010101011112222112122221212122212121222122211211112112121221211112221211111111221211111111111111111111", "positions_angstrom": [[7.018, 2.067, 15.058], [2.714, 3.285, 15.869], [2.245, 6.961, 5.938], [9.739, 0.756, 5.152], [1.57, 8.958, 12.036], [7.476, 10.042, 9.854], [4.377, 3.445, 6.72], [8.325, 4.834, 6.5], [2.793, 5.748, 6.867], [3.972, 4.904, 6.088], [1.731, 2.239, 8.79], [9.006, 8.667, 5.48], [5.255, 10.459, 12.124], [3.302, 5.163, 10.508], [6.05, 4.673, 8.728], [8.043, 9.524, 11.299], [5.438, 9.182, 6.556], [8.047, 7.608, 6.277], [8.058, 1.578, 6.923], [3.421, 2.552, 10.778], [3.551, 7.745, 10.512], [2.16, 9.079, 7.689], [0.265, 2.458, 6.728], [9.608, 6.411, 8.511], [4.755, 3.789, 8.28], [7.018, 3.914, 9.757], [2.933, 4.006, 12.861], [0.566, 9.949, 11.226], [3.973, 8.956, 5.881], [0.409, 4.17, 13.814], [6.451, 1.424, 6.8], [6.832, 9.916, 12.391], [1.452, 0.768, 10.99], [10.213, 9.863, 7.359], [8.836, 6.474, 11.532], [0.975, 3.225, 11.309], [1.187, 9.284, 5.281], [5.52, 6.056, 9.427], [1.433, 3.352, 12.879], [9.506, 5.06, 7.613], [9.422, 6.066, 10.066], [3.81, 3.975, 11.492], [5.422, 9.258, 8.199], [1.712, 4.614, 7.338], [3.032, 2.526, 6.606], [6.487, 8.022, 6.15], [5.645, 2.652, 6.088], [3.93, 6.396, 9.672], [9.346, 2.083, 6.062], [3.34, 6.514, 8.179], [2.411, 8.58, 6.153], [6.914, 4.845, 7.347], [8.134, 7.926, 11.336], [8.411, 7.38, 7.886], [0.323, 9.352, 9.78], [9.515, 10.12, 11.77], [1.878, 2.203, 10.394], [0.404, 7.352, 8.282], [8.251, 6.157, 5.563], [1.647, 2.975, 7.361], [6.047, 0.08, 5.997], [3.051, 8.227, 11.992], [5.942, 1.275, 8.333], [6.954, 3.988, 11.368], [10.173, 9.781, 5.738], [5.997, 10.41, 9.222], [8.738, 3.546, 5.578], [5.076, 0.157, 10.533], [0.667, 8.96, 8.303], [7.657, 5.399, 11.927], [4.095, 9.366, 12.518], [5.014, 1.0, 13.286], [5.372, 4.113, 11.794], [2.231, 3.781, 21.996], [9.228, 3.775, 22.002], [0.48, -0.36, 21.704], [0.485, 6.365, 23.097], [5.487, -0.185, 18.232], [5.586, 8.846, 19.864], [7.483, 4.89, 21.717], [0.855, 2.624, 15.659], [7.483, -0.359, 21.711], [5.734, 5.221, 23.528], [0.464, 2.362, 21.513], [3.981, 1.112, 23.097], [9.347, 3.014, 15.83], [2.23, -0.028, 23.514], [5.798, 1.111, 19.761], [5.728, 2.409, 23.481], [2.306, 6.252, 18.884], [2.24, 7.665, 23.46], [3.999, 7.614, 21.508], [0.476, 1.113, 23.096], [9.759, 6.146, 18.705], [3.99, 6.367, 23.096], [0.647, 3.758, 17.544], [9.235, 7.662, 23.474], [3.682, 5.878, 16.413], [2.236, 5.225, 23.52], [2.223, 2.411, 23.463], [5.735, 9.026, 21.992], [2.192, -0.518, 17.685], [9.231, -0.033, 23.522], [3.984, -0.359, 21.702], [5.74, 7.663, 23.472], [7.363, 2.573, 19.295], [9.063, 5.056, 17.166], [5.734, 3.776, 22.004], [3.073, 7.104, 13.097], [2.574, 4.657, 17.611], [2.228, 3.358, 19.697], [5.788, 6.288, 16.435], [5.726, -0.034, 23.52], [9.056, 1.677, 18.217], [7.678, 6.534, 17.088], [7.479, 1.113, 23.104], [1.388, 0.844, 16.245], [9.23, 9.026, 21.995], [9.163, 5.567, 15.213], [9.238, 5.219, 23.526], [3.989, 2.362, 21.515], [0.853, 0.628, 18.847], [3.987, 4.889, 21.712], [4.173, 2.424, 19.499], [0.681, 8.593, 17.692], [5.788, 3.675, 19.944], [9.354, 8.699, 19.786], [9.222, 2.41, 23.48], [7.477, 2.36, 21.519], [2.233, 9.031, 21.988], [7.129, 9.285, 17.704], [0.481, 4.887, 21.711], [3.954, 7.582, 19.37], [2.233, 8.783, 19.832], [0.342, 2.467, 19.3], [9.188, 3.488, 19.931], [6.582, 1.571, 17.529], [6.098, 4.71, 15.233], [0.555, 7.498, 19.365], [5.374, 6.504, 18.476], [0.479, 7.612, 21.511], [7.487, 6.367, 23.103], [3.072, 7.302, 15.11], [7.489, 7.611, 21.514], [7.682, 2.843, 12.156], [1.453, 1.938, 13.701], [2.558, 9.112, 15.691], [7.943, 3.877, 14.149], [6.674, -0.239, 14.97], [3.946, 8.868, 17.846], [4.248, 3.709, 17.948], [4.789, 0.427, 15.986], [1.288, 6.453, 15.236], [8.617, 0.26, 15.87], [3.587, 0.899, 18.364], [5.099, 2.818, 16.042], [8.136, 1.884, 16.532], [5.257, 7.759, 15.283], [7.425, 7.462, 19.158], [9.944, 6.515, 12.674], [7.588, 3.871, 17.676], [3.048, 0.412, 14.509], [10.539, 5.901, 14.211], [9.399, -0.512, 17.813]]}, "notes_on_the_results": {"known_limit": "Where our DFT code holds a lanthanide's 4f shell in the core, it uses pslibrary's PAW files with an added f projector. That projector was set by agreement with VASP, so a repeat in VASP isn't wholly independent. "}, "run_times": ["melt and quench of 2 cells with the learned potential PET-MAD, 64 runs (164 atoms): 2,030 to 4,439 s each on 4 vCPUs (AMD EPYC, Intel Xeon).", "r²SCAN relaxation in our DFT code, 128 runs (164 atoms): 111 to 1,265 s each on 16 vCPUs (AMD EPYC, Intel Xeon).", "HSE06 single point in our DFT code, 4 runs (164 atoms): 467 to 897 s each on 16 vCPUs (AMD EPYC, Intel Xeon)."]}